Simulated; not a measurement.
{"formula": "CaPtP", "space_group": "P-6m2", "property": "Bader charges", "method": {"name": "r²SCAN, with Bader's analysis of the density", "program": "our DFT code", "known_error": "In our tests on over 100 crystals, our DFT code's and VASP's mean charges of an element differed by 0.01 e in the median, and by about 0.3 e at most, in perchlorates, where our DFT code's match a calculation with all the electrons."}, "notes": ["A Bader charge is not an oxidation state: in a salt it's usually smaller, and in an alloy it also counts how the atoms share the space.", "Our own script averages the atoms' charges, and gives any maximum of the density on a bond between two like atoms of a non-metal or metalloid to those atoms.", "Electrons between the atoms, as in an electride, count as an atom's unless the density has a maximum there.", "The values leave out spin–orbit coupling."], "caution": "The crystal's structure or ground state is in some doubt; see the notes after the results.", "structure": {"cell": {"a": 4.039, "c": 4.229}, "sites": [["Ca", "1a", 0, 0, 0], ["Pt", "1d", "1/3", "2/3", 0.5], ["P", "1f", "2/3", "1/3", 0.5]], "relaxed_in": "r²SCAN", "starting_structure": "a calculated one from the Alexandria database"}, "values": {"mean_charges_e": {"Ca": 1.47, "Pt": -0.94, "P": -0.53}, "mean_basin_volumes_Å3": {"Ca": 13.2, "Pt": 25.6, "P": 21.0}}, "ground_state": {"method": "r²SCAN", "program": "our DFT code", "energy_above_hull_meV_per_atom": 26, "magnetic_order": "none"}, "notes_on_the_results": {"notes": ["The remaining notes are on the crystal's structure and ground state.", "The crystal lies 26 meV per atom above another structure of this formula, one from the Materials Project in space group Pmc2_1."]}, "run_times": {"this_property": ["Our DFT code, r²SCAN single point with Bader charges (3 atoms, 16×16×16 k-mesh): 23 s on 4 vCPUs (Intel Xeon)."]}}